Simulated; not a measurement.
{"formula": "Al3O3N", "space_group": "R-3m", "property": "point defect", "of": {"defect": "Mg on Al's site", "site": ["Al", "3a", 0, 0, 0]}, "method": {"name": "DD-RSH-CAM supercell at one k-point, with the atoms held where r²SCAN left them after a search in PBEsol, and corrected for its size", "program": "VASP 6.6.1, with our DFT code for the band gap and the permittivities, and pydefect 0.10.1 for the correction", "known_error": "Four deep acceptors' levels were 0.4 to 1.2 eV deeper than measured."}, "notes": ["Only the nearest neighbours are listed, so longer bonds may be left out.", "In our tests on nine oxides of Zn, Cd or main-group metals, DD-RSH-CAM's gap was always wider than the measured one, by 0.7 eV on average. So this gap may be too wide, and levels may lie nearer one edge or both than is given.", "The remaining notes are on the crystal's structure and ground state.", "The gap in r²SCAN is typically 20 to 30% too narrow, by our tests."], "caution": "Some of these results are doubtful; see the notes after them.", "structure": {"cell": {"a": 5.617, "c": 13.954}, "sites": [["Al", "3a", 0, 0, 0], ["Al", "6c", 0, 0, 0.3675], ["Al", "9d", 0.5, 0, 0.5], ["O", "18h", 0.1579, 0.8421, 0.0826], ["N", "6c", 0, 0, 0.2376]], "relaxed_in": "r²SCAN", "starting_structure": "a calculated one from the Materials Project"}, "values": {"host_band_gap_eV": 7.31, "stable_charges": [0, -1], "further_charges_may_be_stable": true, "transition_levels": [{"charges": "0/-1", "above_valence_band_eV": 1.73, "below_conduction_band_eV": 5.59}]}, "ground_state": {"method": "r²SCAN", "program": "our DFT code", "energy_above_hull_meV_per_atom": 57, "magnetic_order": "none"}, "notes_on_the_results": {"notes": ["Charges from +1 to −1 were calculated, in a supercell of 84 atoms whose images lie 9.8 Å apart. There, at one mean-value k-point, away from Γ, VASP relaxed ten defect structures with PBEsol, and then, with r²SCAN, the best at each charge that the defect held. A relaxation stops, often at its first step in the second functional, once it is predicted to gain under 4 meV more in the first or 8 meV in the second, and that gain is counted. One that runs out of steps may have up to 50 meV left. The size correction (after Kumagai and Oba) uses a static permittivity of 9.6 to 10.2 by axis. Of three sites it is on the one that is lowest at a charge of −1, by 0.68 and 1.13 eV in PBEsol. Its other charges were started only there, and on another site its levels may differ.", "VASP then ran DD-RSH-CAM on three of the defect's structures and on the perfect cell, with the atoms held. Those are the states that were stable in r²SCAN or might become so, and the hybrid hasn't tested any other charge. The valence-band top is the perfect cell's highest level, moved by r²SCAN's step from its k-point to the true top, and the gap of 7.3 eV is DD-RSH-CAM's by our DFT code. DD-RSH-CAM's share of exact exchange falls from 100% at short range to 30% at long range, which is the inverse of the crystal's electronic permittivity, and is half way between at 0.3 Å.", "As the Fermi level rises through the gap, the defect's charge goes from 0 to −1. (0/−1) lies 1.73 eV above the valence-band top and 5.59 eV below the conduction-band bottom. No positive state was found to be stable in the gap (but no starting structure put a second hole into the first one's distortion).", "Counting from the valence-band top, the study from r²SCAN's energies, in HSE06's gap of 5.9 eV, has (0/−1) at 1.31 eV. That puts (0/−1) 4.55 eV below HSE06's conduction-band bottom. That study's energy at a charge of 0 isn't plain r²SCAN's, whose self-interaction tends to spread a carrier. The trapped hole's energy is taken from its orbital, as calculated in the same structure without that carrier.", "At a charge of −1, it has 6 O at 2.04 Å, where Al had 6 O at 1.92 Å. At a charge of 0, with one unpaired electron and 71% of the atoms' spin on one N, it has 6 O at 2.04 Å, where Al had 6 O at 1.92 Å.", "With self-interaction taken out, the study in r²SCAN traps a hole 1.31 eV from the valence-band top, at a charge of 0. Methods can differ by half an eV or more on such a carrier, even on one structure.", "Another form of this crystal is 4 meV per atom lower, so this one may be unstable to a distortion that this supercell can't hold."]}, "run_times": {"this_property": ["Our DFT code, r²SCAN DFPT permittivity and Born charges with their ground state (14 atoms, 4×4×4 k-mesh, further k-points of its own for the field's response): 6 s on 16 vCPUs (AMD EPYC).", "Our DFT code, RPA@r²SCAN dielectric matrix at one q-point with its ground state (14 atoms, 4 k-points, 1,141 empty bands, 150 eV screening cutoff): 10 s on 16 vCPUs (AMD EPYC).", "Our DFT code, DD-RSH-CAM single point (14 atoms, 50 k-points): 15 s on 16 vCPUs (AMD EPYC).", "Our DFT code, r²SCAN single point (14 atoms, 4×4×4 k-mesh): 5 s on 4 vCPUs (AMD EPYC).", "Our DFT code, HSE06 single point (14 atoms, 50 k-points): 9 s on 16 vCPUs (AMD EPYC).", "Our DFT code, r²SCAN single point with band energies (14 atoms, 5×5×5 k-mesh, bands at 4 k-points): 9 s on 4 vCPUs (AMD EPYC).", "Our DFT code, r²SCAN DFPT Γ-point phonons, permittivity and Born charges with their ground state (14 atoms, 4×4×4 k-mesh, further k-points of its own for the field's response): 13 s on 16 vCPUs (AMD EPYC).", "pydefect, finite-size charge corrections, 17 runs: 2 to 8 s each on 4 vCPUs, summing to 85 s.", "Its runs, timed or not, include those on the perfect crystal, and the semilocal search for the defect's structures."]}}